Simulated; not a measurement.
{"title": "A matched pair for the selective deposition of HfO₂: HfCl₄, with SiMe₂(NMe₂)₂ as the inhibitor, on W(110) and on Si₃N₄", "precursor": "HfCl₄ [hafnium tetrachloride]", "inhibitor": "SiMe₂(NMe₂)₂ [bis(dimethylamino)dimethylsilane]", "co-reactant": "H₂O [water]", "series": ["Selective deposition: each precursor, after SiMe₂(NMe₂)₂ [bis(dimethylamino)dimethylsilane], on two surfaces. The first is bare W(110), and the second is amorphous Si₃N₄ with 4.3 NH₂ and 4.3 NH per nm²", "Selective deposition: HfCl₄ [hafnium tetrachloride], after each inhibitor, on two surfaces. The first is bare W(110), and the second is amorphous Si₃N₄ with 4.3 NH₂ and 4.3 NH per nm²"], "method": "Plane-wave PAW DFT, on periodic slabs. Learned potentials quenched any glass and proposed the poses and paths, and r²SCAN+rVV10 refined the lowest, so it gives the structures, bond lengths and charges. The other functionals' energies are single points on those structures, with hybrids only where the slab has a gap. A lower pose or path may exist, and only a few sorts of first reaction were searched. On a layer those were up to three sorts at what is left of the surface, and one attack on the inhibitor.", "known_errors": "Such calculations failed our test of whether they predict a measured selectivity. A kinetic rule, which we fixed beforehand, turned their energies into a call of growth on one surface, on the other, or with no selectivity. It was right for 22 of 50 published cases (44%), where always saying “no selectivity” is right for 25. Of the 25 selective cases it got 6 and had 3 backwards, and it called 9 of the other 25 selective. Where all the functionals agreed it was right for 19 of 38. On 24 further cases it got 11, as does that same guess. This tests the slabs, the energies and that rule together, and says nothing of any one energy's accuracy. The simpler comparisons of rates that are given here weren't tested themselves, and neither they nor the methods' agreement should be read as a forecast of whether or where a film grows. Each surface is one small, ideal patch, which is taken to stay as it is. A rate is that of the most reactive site that was found, however scarce, so a face with few such sites can seem as reactive as one with many. Steps, grain boundaries, dirt, later reactions, the precursor's decomposition in the gas and the growth of nuclei are left out, so a ratio of first steps' rates isn't a film's selectivity. This method's transition states missed our check against measurements: r²SCAN+rVV10 put 18 of 19, mostly of small molecules on silicon and metals, lower against the gas than experiments do, and was off by 0.38 eV on average (76% of their mean size, or 3.7 decades in a rate at 250 °C), and rev-vdW-DF2 by 0.30 eV (59%). A second check judged r²SCAN+rVV10's mean errors by pass marks that we fixed beforehand. Its measurements are mostly of small molecules, and its desorptions mostly of weakly bound ones, near 200 K. The 55 free-energy barriers to desorption from metals were 22% off, mostly too high, which passes, but is no better than guessing one value for all (rev-vdW-DF2 was 30% off, mostly too low, and misses). Without Au and Ag r²SCAN+rVV10's error is 32%, which would miss. The 31 on bare oxides and graphite were 18% off, which passes (rev-vdW-DF2 was 29% off, and misses). The 20 prefactors of desorption were 1.5 decades off, mostly too high, which only just passes, but is no better than guessing one value for all. The 16 free-energy barriers to a first reaction on metals were 26% off, mostly too low, which misses (rev-vdW-DF2 was 26% off, mostly too low, and misses). The 14 free-energy barriers to a layer's decomposition on metals were 51% off, mostly too high, which misses, and is no better than guessing one value for all (rev-vdW-DF2 was 50% off, and misses). The worst was four times too high, in a perfect layer that left its fragments no free site, and 3 more layers gave no value. The 10 chances that a precursor reacts at a collision were 4.2 decades off, too high in 8, which misses, and is no better than guessing one value for all (rev-vdW-DF2 was 4.0 decades off, too high in 8, and misses). About half of those references are our estimates from the dose that saturates a face, whereas the calculation is for its best site. The 12 chances that H₂ or CH₄ reacts at a collision with a metal were 1.6 decades off, too high in 12, which passes (rev-vdW-DF2 was 1.0 decades off, too high in 10, and passes). The 43 full layers' densities were 27% off, which misses. On metals the outcome was right for 42 of 43 molecules that react on heating, and 18 of 27 that leave whole, which misses. Another 5 of its slowest cases hadn't ended. No rate was checked for a precursor of Mo, Ru or Hf, on a native oxide, or for any precursor on a layer. The Si₃N₄ slab isn't in its lowest form. The values here count from the slab as it was prepared, unless they say otherwise.", "definitions": "Energies are electronic ones, in eV, with no zero-point term. A binding energy, a top and a reaction energy count from the surface and the molecule apart, and are negative where they lie lower. A reaction's top is its highest saddle, or what stands in for one, and its products may lie higher still. Its barrier is that top above the whole molecule's bound state, as it's given. No barrier was searched between that state and the gas or a path's start, so the desorption barrier is taken as the binding's size. A reaction's values are those of the site where its path was followed, and its product may lie lower at another. A table of the fastest reaction's rates takes each method's own fastest at each temperature. But on a layer each reaction's way in from the gas was followed too, and gives the top where it's the harder step. A layer's loss counts from the intact layer, with any co-reactant apart. It's that of one of the better-held molecules, so a weaker one may go sooner, and the last ones later. A method that has no value for it is given r²SCAN+rVV10's in the fates. Those and the uptakes are a freshly dosed layer's, before any co-reactant. A star marks what is bound to the surface, and ·H a molecule or ligand that has taken up a hydrogen.", "rates": {"about": "Rates are by transition-state theory, from each named method's energies on r²SCAN+rVV10's structures, with a value for each temperature. The spread is the range of the methods' logarithms. rev-vdW-DF2 and optB88-vdW are close kin, so their agreement shows little. Gases are ideal, with their translation, rigid rotation, symmetry number and spin. Calculated vibrations are r²SCAN+rVV10's harmonic ones, of the whole molecule and of the surface's light atoms that it engages. A small imaginary one counts as real, and any under 50 cm⁻¹ is raised to that. Vibrations from the clean face are r²SCAN+rVV10's harmonic ones for the same sort of state without the inhibitor, so they leave out any entropy that crowding takes. Estimated vibrations come from a rule of ours, which turns a gas's rigid motions into soft vibrations and is fitted to calculated ones, so their prefactors are only typical ones. On 919 calculated states, most of them outside that fit, it misses the free energy's thermal part by 12% on average (about 13-fold in a rate at 280 °C), and by far more with bulky ligands, so it's shifted to match a like calculated state where there is one. Every site is taken to cover 0.2 nm², to match the calculated one, to ignore its neighbours and to trap each molecule that strikes it while it's empty. Desorption follows from that by detailed balance. “At once” marks a constant over kT/h, about 10¹³ s⁻¹, where this theory fails and no spread is given. A reaction's rate is how fast an unreacted site is converted for good, if that were its only reaction. A product can fall back until its by-product leaves, or until a further step uses it up, which is assumed to take a second. Only the time that a site spends unreacted is counted, so a rate can exceed that step's. A reaction with no barrier, whose product lies below the bound molecule, is taken straight from the gas, with no wait as that molecule, so its rate is an upper limit. A layer's group that leaves as a molecule counts as lost only once it's in the gas. An H atom that splits off an arriving molecule on a metal is assumed not to return. The rate includes the wait for a molecule, so it can't exceed the collisions, and methods that all reach that limit may still differ on the barrier. Tunnelling, other conformers and a weakly bound molecule's free gliding are left out, so the spread isn't the whole error. These are single steps on an ideal face, and not rates of growth.", "celsius": [150, 250, 350], "pressures_Pa": {"precursor": 10, "inhibitor": 100, "co-reactant": 100}}, "surfaces": {"W(110)": {"is": "bare W(110)", "work_function_eV": {"r²SCAN+rVV10": 4.99}}, "Si₃N₄": {"is": "amorphous Si₃N₄ with 4.3 NH₂ and 4.3 NH per nm²", "note": "This is one patch of 1.2 nm² of one glass, whose sites differ from each other and from other patches'. Its top has tetrahedra that share an edge, which may be unusually reactive.", "slab's_band_edges_from_the_vacuum_eV": {"r²SCAN+rVV10": {"highest_filled": -4.53, "lowest_empty": -0.76}, "HSE06-D3(BJ)": {"highest_filled": -5.15, "lowest_empty": -0.75}}}}, "precursor_on_the_clean_surfaces": {"W(110)": {"cell": "1.13 nm², 64 atoms before the gas, 3×3 k-points and 510 eV", "whole_molecule": {"held_by": "4 bonds between its Hf and the face's W and 3 bonds between its Cl and the face's W", "shortest_distances_Å": {"its Hf to the face's W": 2.76, "its Cl to the face's W": 2.51}, "its_most_stretched_bond": "Hf–Cl, by 10%", "bader_charge_of_the_bound_molecule_e": -0.65, "binding_energy_eV": {"r²SCAN+rVV10": -3.09, "rev-vdW-DF2": -2.74, "optB88-vdW": -2.7, "spread": "0.39 eV (13%)"}, "vibrations": "calculated", "desorption": {"log10_prefactor_per_second_at_250_C": 17.4, "log10_rate_constant_per_second": {"r²SCAN+rVV10": [-18.1, -11.3, -6.7], "rev-vdW-DF2": [-14.0, -8.0, -3.9], "optB88-vdW": [-13.5, -7.6, -3.6], "spread": [4.6, 3.7, 3.1]}}}, "fastest_reaction_by_r²SCAN+rVV10_at_250_C": {"equation": "HfCl₄ → HfCl₃* + Cl*", "doubts": ["Some of these results are doubtful; see the notes after them."], "sort": "scission of its Hf–Cl bond", "lengths_at_its_top_Å": {"Hf–Cl, parting": 3.27}, "bader_charge_of_the_gas's_atoms_at_its_end_e": -1.16, "reaction_energy_eV": {"rev-vdW-DF2": -2.66, "optB88-vdW": -2.48}, "vibrations": "calculated", "log10_prefactor_per_second_at_250_C": 12.2, "notes_on_the_results": {"doubts": ["By r²SCAN+rVV10 at 250 °C its product mostly falls back, so its rate rests on the assumed further step, and would be higher if that is quicker, as when its parts move apart on the metal or one of them desorbs."]}}}, "Si₃N₄": {"cell": "1.16 nm², 105 atoms before the gas, 1×1 k-points and 510 eV", "whole_molecule": {"held_by": "2 bonds between its Hf and the face's N and 1 hydrogen bond between its Cl and the face's H", "shortest_distances_Å": {"its Hf to the face's N": 2.32, "its Cl to the face's H": 2.37}, "its_most_stretched_bond": "Hf–Cl, by 7%", "bader_charge_of_the_bound_molecule_e": -0.2, "binding_energy_eV": {"r²SCAN+rVV10": -2.08, "rev-vdW-DF2": -1.84, "optB88-vdW": -2.03, "HSE06-D3(BJ)": -2.35, "ωB97M-V": -2.29, "spread": "0.51 eV (25%)"}, "vibrations": "calculated", "desorption": {"log10_prefactor_per_second_at_250_C": 17.7, "log10_rate_constant_per_second": {"r²SCAN+rVV10": [-5.6, -1.1, 1.9], "rev-vdW-DF2": [-2.8, 1.1, 3.8], "optB88-vdW": [-5.0, -0.7, 2.3], "HSE06-D3(BJ)": [-8.9, -3.8, -0.3], "ωB97M-V": [-8.2, -3.2, 0.1], "spread": [6.1, 4.9, 4.1]}}}, "fastest_reaction_by_r²SCAN+rVV10_at_250_C": {"equation": "N–H* + HfCl₄ → N–HfCl₃* + HCl", "sort": "exchange of its Cl with the face's N–H", "lengths_at_its_top_Å": {"N–H, parting": 1.52, "Hf–Cl, parting": 4.18, "Hf–N, forming": 2.13}, "reaction_energy_with_the_by_product_in_the_gas_eV": {"r²SCAN+rVV10": -0.81, "rev-vdW-DF2": -0.64, "optB88-vdW": -0.76, "HSE06-D3(BJ)": -1.02, "ωB97M-V": -0.99, "spread": "0.38 eV (47%)"}, "desorption_barrier_of_the_by_product_eV": {"r²SCAN+rVV10": 0.48, "rev-vdW-DF2": 0.44, "optB88-vdW": 0.48, "HSE06-D3(BJ)": 0.49, "ωB97M-V": 0.37, "spread": "0.12 eV (25%)"}, "vibrations": "calculated", "log10_prefactor_per_second_at_250_C": 12.0}}}, "inhibitor_on_the_clean_surfaces": {"W(110)": {"cell": "1.13 nm², 64 atoms before the gas, 3×3 k-points and 510 eV", "whole_molecule": {"held_by": "2 bonds between its N and the face's W", "shortest_distances_Å": {"its N to the face's W": 2.38}, "its_most_stretched_bond": "Si–N, by 5%", "bader_charge_of_the_bound_molecule_e": -0.11, "binding_energy_eV": {"r²SCAN+rVV10": -1.95, "rev-vdW-DF2": -1.6, "optB88-vdW": -1.61, "spread": "0.35 eV (18%)"}, "vibrations": "calculated", "desorption": {"log10_prefactor_per_second_at_250_C": 20.9, "log10_rate_constant_per_second": {"r²SCAN+rVV10": [-1.4, 2.9, 5.7], "rev-vdW-DF2": [2.7, 6.2, 8.5], "optB88-vdW": [2.5, 6.1, 8.4], "spread": [4.1, 3.3, 2.8]}}}, "fastest_reaction_by_r²SCAN+rVV10_at_250_C": {"equation": "SiMe₂(NMe₂)₂ → C₆H₁₇N₂Si* + H*, by C–H scission", "sort": "scission of one of its C–H bonds", "lengths_at_its_top_Å": {"C–H, parting": 1.41}, "bader_charge_of_the_gas's_atoms_at_its_end_e": -0.96, "vibrations": "calculated and estimated", "log10_prefactor_per_second_at_250_C": 12.4}, "other_reactions": [{"equation": "SiMe₂(NMe₂)₂ → SiMe₂(NMe₂)* + NMe₂*", "doubts": ["Some of these results are doubtful; see the notes after them."], "notes_on_the_results": {"doubts": ["On its path the molecule comes near its periodic image, so the values include that contact.", "Its reaction energy is that of a lower form of the product, to which no way was calculated."]}}]}, "Si₃N₄": {"cell": "1.16 nm², 105 atoms before the gas, 1×1 k-points and 510 eV", "whole_molecule": {"held_by": "1 hydrogen bond between its N and the face's H", "shortest_distances_Å": {"its N to the face's H": 2.31}, "bader_charge_of_the_bound_molecule_e": 0.0, "binding_energy_eV": {"r²SCAN+rVV10": -0.75, "rev-vdW-DF2": -0.66, "optB88-vdW": -0.92, "HSE06-D3(BJ)": -0.81, "ωB97M-V": -0.87, "spread": "0.26 eV (35%)"}, "vibrations": "calculated", "desorption": {"log10_prefactor_per_second_at_250_C": 18.2, "log10_rate_constant_per_second": {"r²SCAN+rVV10": [10.6, 12.0, 13.0], "rev-vdW-DF2": [11.7, 12.9, "at once"], "optB88-vdW": [8.6, 10.4, 11.7], "HSE06-D3(BJ)": [9.9, 11.5, 12.5], "ωB97M-V": [9.2, 11.0, 12.1], "spread": [3.1, 2.5, null]}}}, "fastest_reaction_by_r²SCAN+rVV10_at_250_C": {"equation": "N–H* + SiMe₂(NMe₂)₂ → N–SiMe₂(NMe₂)* + HNMe₂", "sort": "exchange of its NMe₂ with the face's N–H", "lengths_at_its_top_Å": {"N–H, parting": 1.69, "H–N, forming": 1.07, "Si–N, forming": 2.45}, "reaction_energy_with_the_by_product_in_the_gas_eV": {"r²SCAN+rVV10": -0.47, "rev-vdW-DF2": -0.41, "optB88-vdW": -0.56, "HSE06-D3(BJ)": -0.62, "ωB97M-V": -0.55, "spread": "0.21 eV (45%)"}, "desorption_barrier_of_the_by_product_eV": {"r²SCAN+rVV10": 0.43, "rev-vdW-DF2": 0.41, "optB88-vdW": 0.52, "HSE06-D3(BJ)": 0.48, "ωB97M-V": 0.45, "spread": "0.11 eV (26%)"}, "vibrations": "calculated", "log10_prefactor_per_second_at_250_C": 11.3}}}, "inhibitor_layers": {"W(110)": {"form": "a layer of SiC₄H₁₂N and C₂H₆N from SiMe₂(NMe₂)₂, held by Si–W and N–W bonds (SiMe₂(NMe₂)₂ → SiC₄H₁₂N* + C₂H₆N*)", "molecules_in_the_cell": 2, "molecules_per_nm2": 1.3, "height_Å": 4.6, "bonds_to_the_face_of_its_largest_fragment": {"Si–W": {"for_each_molecule": 2.0, "mean_Å": 2.73}, "N–W": {"for_each_molecule": 1.0, "mean_Å": 2.28}}, "share_of_the_face_hidden_from_above": 0.83, "widest_opening_from_above_Å": 2.0, "widest_opening_with_one_missing_Å": 6.2, "energy_of_adding_the_first_eV": {"r²SCAN+rVV10": -3.34, "rev-vdW-DF2": -3.0, "optB88-vdW": -2.93, "spread": "0.41 eV (12%)"}, "loss_by_heat": {"equation": "C₄H₁₂NSi* → CH₃* + C₃H₉NSi*", "doubts": ["Only the scission of one of each molecule's Si–C bonds was searched. Its other bonds may part far sooner.", "Some of these results are doubtful; see the notes after them."], "reaction_energy_eV": {"r²SCAN+rVV10": 0.48, "rev-vdW-DF2": 0.46, "optB88-vdW": 0.49, "spread": "0.03 eV (6%)"}, "vibrations": "calculated and estimated", "log10_rate_of_crossing_its_top_per_molecule_per_second": {"r²SCAN+rVV10": [4.2, 5.9, 7.0], "rev-vdW-DF2": [4.4, 6.0, 7.1], "optB88-vdW": [4.0, 5.7, 6.9], "spread": [0.4, 0.3, 0.2]}, "notes_on_the_results": {"doubts": ["By r²SCAN+rVV10 at 250 °C its product mostly falls back, so its rate of crossing is an upper limit on its decomposing by this path.", "In C₄H₁₂NSi* → CH₃* + C₃H₉NSi* nothing was followed to the gas. Its products lie where the path ended, which may be far above their lowest places. So the molecule may decompose nearly as fast as it crosses that top."]}}, "loss_by_H₂O": {"equation": "C₄H₁₂NSi* + H₂O → C₄H₁₃NOSi + H*", "doubts": ["Some of these results are doubtful; see the notes after them."], "reaction_energy_with_the_by_product_in_the_gas_eV": {"r²SCAN+rVV10": 0.48, "rev-vdW-DF2": 0.45, "optB88-vdW": 0.45, "spread": "0.03 eV (6%)"}, "vibrations": "calculated", "log10_rate_per_molecule_per_second": {"r²SCAN+rVV10": [-5.7, -0.9, 2.3], "rev-vdW-DF2": [-2.1, 1.9, 2.4], "optB88-vdW": [-2.4, 1.7, 2.1], "spread": [3.6, 2.8, 0.3]}, "notes_on_the_results": {"doubts": ["Its path passes through a minimum at -1.71 eV in r²SCAN+rVV10, and its rate includes the wait there, with another state's vibrations standing in for that minimum's.", "The layer is crowded, in that its weakest molecule gains 0.4 eV less than a lone one in r²SCAN+rVV10. Any one molecule's loss can relieve that, so a fast loss may only thin the layer."]}}}, "Si₃N₄": {"no_layer": "No layer was built, since by r²SCAN+rVV10 the whole molecule leaves within a second even at 100 °C, and no reaction that was found would leave a lasting product within an hour at 1 kPa and up to 400 °C."}}, "precursor_on_a_full_layer": {"W(110)": {"note": "These take the layer as given, though r²SCAN+rVV10 doesn't show it to stay at 150 or 250 or 350 °C.", "cell": "1.48 nm², with 138 atoms in the slab and its layer, 2×2 k-points and a cutoff of 510 eV", "doubts": ["Some of these results are doubtful; see the notes after them."], "whole_molecule": {"held_by": "no bond or hydrogen bond, going by distances", "shortest_distances_Å": {"its Hf to an inhibitor's H": 2.96}, "height_of_its_Hf_above_the_undisturbed_layer's_highest_heavy_atom_Å": 2.7, "bader_charge_of_the_bound_molecule_e": -0.02, "binding_energy_eV": {"r²SCAN+rVV10": -0.44, "rev-vdW-DF2": -0.36, "optB88-vdW": -0.52, "spread": "0.16 eV (36%)"}, "vibrations": "estimated", "desorption": {"log10_rate_constant_per_second": {"r²SCAN+rVV10": [12.5, "at once", "at once"], "rev-vdW-DF2": ["at once", "at once", "at once"], "optB88-vdW": [11.6, 12.5, "at once"]}}}, "other_reactions": [{"equation": "[C₂H₆N]* + HfCl₄ → Cl* + [C₂H₆N]HfCl₃, where the inhibitor's group is in square brackets", "doubts": ["Some of these results are doubtful; see the notes after them."], "r²SCAN+rVV10": {"reaction_energy_with_the_by_product_in_the_gas_eV": -0.05}, "notes_on_the_results": {"doubts": ["The surface without what leaves was built afresh from the undisturbed layer, which gave a lower form than the search's own. No path to that form was searched."]}}], "notes_on_the_results": {"doubts": ["The whole precursor also has a lower state between the inhibitors. In r²SCAN+rVV10 it lies at -1.15 eV from the gas, and a held structure on that way in at -0.29. The rates don't wait in it, and so may be too high where it's cool."]}}}, "precursor_on_a_layer_with_one_molecule_missing": {"W(110)": {"note": "These take the layer as given, though r²SCAN+rVV10 doesn't show it to stay at 150 or 250 or 350 °C.", "cell": "1.48 nm², with 111 atoms in the slab and its layer, 2×2 k-points and a cutoff of 510 eV", "not_searched": ["No further reaction was searched, since in the learned potential the precursor reacts freely with the face itself."], "whole_molecule": {"held_by": "bonding of its Hf to the face's W and bonding of its Cl to the face's W", "shortest_distances_Å": {"its Cl to the face's W": 2.53, "its Hf to the face's W": 2.8}, "height_of_its_Hf_above_the_undisturbed_layer's_highest_heavy_atom_Å": -1.2, "bader_charge_of_the_bound_molecule_e": -0.76, "binding_energy_eV": {"r²SCAN+rVV10": -2.94, "rev-vdW-DF2": -2.58, "optB88-vdW": -2.58, "spread": "0.36 eV (12%)"}, "vibrations": "estimated", "desorption": {"log10_prefactor_per_second_at_250_C": 18.3, "log10_rate_constant_per_second": {"r²SCAN+rVV10": [-16.0, -9.5, -5.0], "rev-vdW-DF2": [-11.7, -5.9, -2.1], "optB88-vdW": [-11.7, -5.9, -2.0], "spread": [4.3, 3.6, 3.0]}}}, "fastest_reaction_by_r²SCAN+rVV10_at_250_C": {"equation": "HfCl₄ → its products* (Hf–Cl parted)", "doubts": ["Some of these results are doubtful; see the notes after them."], "sort": "the reaction of a pose as DFT relaxed it", "reaction_energy_eV": {"r²SCAN+rVV10": -3.12, "rev-vdW-DF2": -2.75, "optB88-vdW": -2.73, "spread": "0.39 eV (13%)"}, "vibrations": "estimated", "notes_on_the_results": {"doubts": ["No barrier was found on the path to its product, so its rate is an upper limit.", "That nothing hinders its way from the gas is the learned potential's finding alone."]}}, "other_reactions": [{"equation": "HfCl₄ → HfCl₃* + Cl*", "r²SCAN+rVV10": {"reaction_energy_eV": -2.85}, "notes_on_the_results": {"doubts": ["At 250 °C its product mostly falls back."]}}]}}, "comparison": {"about": "These are calculated steps on ideal slabs, and no forecast of whether or where a film grows, even where the methods agree. A rule that we built on such steps called 22 of 50 published cases of selective deposition rightly (44%), where always saying “no selectivity” gets 25. What follows comes from the same states as the rates above. The precursor's uptake is how often an empty site gains it for at least a second. Where the bound molecule stays that long, every collision is assumed to count, less any that a calculated saddle before that state turns back. Otherwise it's the collisions times the chance of its likeliest reaction that leaves its central atom there. It has a range where a product can fall back or carry that atom off, or where the whole molecule, if it ignored its neighbours, would fill most sites but leaves within a second, as the further step that uses that state up takes a second or no time. Where r²SCAN+rVV10 has a by-product leave within that second, its calculated exit is the further step, and gives no range. By our own criterion the inhibitor stays where a lone molecule takes the layer's form within 100 s at 100 Pa, and then can't return to the gas within a second. A form that loses an H to a metal, or an acidic one to a bare metallic nitride's N or a metal's adsorbed O (whose hop to the metal is assumed), stays instead unless it's over 0.2 eV uphill in free energy, with that H adsorbed or gone as H₂ at 0.1 Pa, and always where we lack the H's energy. The layer is then taken to be complete, unless heat removes one of its molecules, or takes one over the top of a scission on a metal (other than a β hydrogen's), within a second, which may only thin it, and the precursor then has no rate. Nor has it where a form that wouldn't last crosses such a top, or loses one of two fragments other than H, sooner than it returns to the gas. Otherwise, where no form stays the surface is taken to be clean, though a few molecules may still break there, and where only another form does, whose layer wasn't calculated, the precursor has no rate. A layer is full by our own cut-off on what a further molecule gains, and a missing molecule's site is as it was before the inhibitor came. Further bonds, cross-links and reactions of a molecule's leftover ligands are left out, and only a few sorts of loss were searched. A form that has given off a by-product is assumed not to return, though on a hydroxylated oxide it might, by taking a neighbouring OH's proton.", "the_inhibitor's_fate": {"W(110)": {"note": "These leave out a possible way of decomposing, which wasn't searched.", "r²SCAN+rVV10": ["thins or decomposes", "thins or decomposes", "thins or decomposes"], "rev-vdW-DF2": ["thins or decomposes", "thins or decomposes", "thins or decomposes"], "optB88-vdW": ["thins or decomposes", "thins or decomposes", "thins or decomposes"]}, "Si₃N₄": {"r²SCAN+rVV10": ["reacts too slowly to stay", "reacts too slowly to stay", "reacts too slowly to stay"], "rev-vdW-DF2": ["reacts too slowly to stay", "reacts too slowly to stay", "reacts too slowly to stay"], "optB88-vdW": ["reacts too slowly to stay", "reacts too slowly to stay", "reacts too slowly to stay"], "HSE06-D3(BJ)": ["reacts too slowly to stay", "reacts too slowly to stay", "reacts too slowly to stay"], "ωB97M-V": ["reacts too slowly to stay", "reacts too slowly to stay", "reacts too slowly to stay"]}}, "log10_of_the_precursor's_uptake_on_W(110)_over_that_on_Si₃N₄": {"without the inhibitor": {"r²SCAN+rVV10": [0.0, 0.0, 0.0], "rev-vdW-DF2": [0.0, 0.0, 0.0], "optB88-vdW": [0.0, 0.0, 0.0], "spread": [0.0, 0.0, 0.0]}}, "at_250_C": {"the inhibitor": "By r²SCAN+rVV10, on W(110) the inhibitor thins or decomposes, and on Si₃N₄ it reacts too slowly to stay. On W(110) heat breaks up a better-held molecule of the layer in very roughly 10^-6 s (C₄H₁₂NSi* → CH₃* + C₃H₉NSi*, +0.5 eV), though its fragments may rejoin. What that leaves can differ from the calculated gap. On W(110) H₂O removes a better-held molecule of the layer in about 10^1 s (C₄H₁₂NSi* + H₂O → C₄H₁₃NOSi + H*, +0.5 eV), which may only thin it, as it's crowded. What that leaves can differ from the calculated gap.", "without the inhibitor": "By r²SCAN+rVV10, on W(110) the precursor binds by 3.1 eV and stays, and is assumed to be taken up at every collision, which is an upper limit, as any barrier on its way in is left out. On Si₃N₄ the precursor binds by 2.1 eV and stays, and is assumed to be taken up at every collision, which is an upper limit, as any barrier on its way in is left out. Its calculated uptake is within tenfold on the two by all 3 methods. It's over 1 s⁻¹ on both by all 3 methods."}}}